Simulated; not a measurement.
{"formula": "CuFeI2Cl2", "space_group": "P1", "property": "band gap", "method": {"name": "HSE06, without phonons or spin–orbit coupling, but for the values that name the coupling", "program": "dft", "known_error": "In our tests on 44 magnetic insulators of 3d metals, HSE06 missed the measured gap, mostly an edge of absorption, by 0.7 eV on average, and was usually too wide."}, "notes": ["Whether the gap is direct is judged in the zone of the magnetic cell, which is twice as large as the crystal's primitive cell and folds its bands.", "That is with the moments along c, and is only an estimate, since a magnet's band edges may be other states in the two methods.", "The remaining notes are on the crystal's structure and ground state.", "r²SCAN binds monovalent Cu in halides too weakly against divalent Cu and the metal, by 0.3 to 0.5 eV for each Cu atom in our tests against measurement. So it makes the real CuCl, CuBr and CuI unstable, and halides with less Cu too stable.", "r²SCAN+U+rVV10 can choose the wrong magnetic order, or give one to a crystal that really has none."], "structure": {"cell": {"a": 5.715, "b": 5.692, "c": 6.639, "alpha": 113.15, "beta": 113.16, "gamma": 91.14}, "sites": [["Cu", "1a", 0, 0, 0], ["Fe", "1a", 0.2169, 0.7711, 0.5003], ["I", "1a", 0.375, 0.4012, 0.245], ["I", "1a", 0.6165, 0.1488, 0.7485], ["Cl", "1a", 0.1113, 0.6598, 0.7467], ["Cl", "1a", 0.892, 0.8826, 0.2523]], "relaxed_in": "r²SCAN+U+rVV10 (U = 2.5 eV on Fe)", "starting_structure": "a calculated one from the Open Quantum Materials Database"}, "values": {"band_gap_eV": 1.82, "gap_type": "indirect", "least_direct_gap_eV": 1.93, "band_gap_with_spin_orbit_eV": 1.78, "sizes_of_the_largest_moments_within_atomic_spheres_μB": {"Fe": 3.82, "Cl": 0.12, "I": 0.12}}, "ground_state": {"method": "r²SCAN+U+rVV10", "program": "dft", "energy_above_hull_meV_per_atom": 138, "band_gap_eV": 0.9, "band_gap_with_spin_orbit_eV": 0.86, "magnetic_order": "antiferromagnetic"}, "notes_on_the_results": {"notes": ["The gap with spin–orbit coupling is HSE06's, less the 0.04 eV that the coupling takes from the gap in r²SCAN+U+rVV10 on this structure."]}, "run_times": {"this_property": ["HSE06 single point with band energies (12 atoms, 18 k-points, bands at 7 k-points, spin-polarised): 38 s on 16 vCPUs (AMD EPYC)."]}}